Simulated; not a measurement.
{"formula": "RbLiCoCl4", "space_group": "P2_1/m", "property": "orbital make-up of the electronic states", "method": {"name": "r²SCAN+U+rVV10 (U = 2.3 eV on Co), with Löwdin's projections of the states", "program": "our DFT code", "known_error": "In our tests on eleven compounds of Cr to Ni, VASP's U, which acts on other orbitals than our DFT code's, gave the d states 1 to 9 points more of the valence edge, in one made the lowest empty state another band's, and moved the d states' centre up by up to 0.4 eV and the anion's p down by up to 0.6 in the five where those were compared, while another choice of orbitals often changes a share by 10 to 60% of itself."}, "notes": ["Our DFT code projects the states on free atoms' orbitals, made orthogonal by Löwdin's method, and our own script averages over energy, so counts and shares are approximate.", "A shell's centre is the mean energy of the middle 80% of its filled states, over all its element's atoms, and its marks are the means around their 10% and 90% points. Its count includes its share of the bonds, so a formally empty shell has one too.", "Energies are from the valence-band top, and states are counted down to −12 eV, or −17 for Rb 4p and Cl 3p. A shell may have gaps between its marks, so its centre is a mean and needn't be a level. Weight in a distant band can pull a mark far out, and the centre too.", "The U lowers the filled states of the shell that it acts on and raises the empty ones, so these figures depend on its size.", "The shares of the highest filled and the lowest empty state are means over any states that are degenerate with them. Those within 0.3 eV can differ, since a flatter band nearby can outweigh that state.", "The rest of the states lies in shells that aren't named, such as most elements' outer s, or in no orbital, as between the atoms. Most metals' empty p shells aren't projected on, so their neighbours' counts and shares take in part of that weight.", "These states are calculated without spin–orbit coupling, which would split Rb 4p.", "The remaining notes are on the crystal's structure and ground state.", "In our tests on five chlorides and bromides, the gap in r²SCAN with a U was up to 1.5 eV too narrow.", "r²SCAN+U+rVV10 can choose the wrong magnetic order, or give one to a crystal that really has none."], "caution": "The crystal's structure or ground state is in some doubt; see the notes after the results.", "structure": {"cell": {"a": 5.954, "b": 6.89, "c": 8.697, "beta": 103.62}, "sites": [["Rb", "2e", 0.2771, 0.25, 0.4147], ["Li", "2e", 0.6367, 0.25, 0.0069], ["Co", "2e", 0.1373, 0.25, 0.8101], ["Cl", "2e", 0.0374, 0.25, 0.0439], ["Cl", "2e", 0.8399, 0.25, 0.5948], ["Cl", "4f", 0.3945, 0.0056, 0.7961]], "relaxed_in": "r²SCAN+U+rVV10 (U = 2.3 eV on Co)", "starting_structure": "a calculated one from the Alexandria database"}, "values": {"filled_shells": {"Rb 4p": {"electrons_per_atom": 6.0, "centre_eV": -9.11, "lower_mark_eV": -9.2, "upper_mark_eV": -9.0}, "Co 3d": {"electrons_per_atom": 7.2, "centre_eV": -2.87, "lower_mark_eV": -4.6, "upper_mark_eV": -0.4}, "Cl 3p": {"electrons_per_atom": 5.7, "centre_eV": -1.8, "lower_mark_eV": -3.5, "upper_mark_eV": -0.6}}, "shares_within_0.3_eV_of_the_valence_band_top_percent": {"Cl 3p": 60, "Co 3d": 39, "the rest": 1}, "shares_within_0.3_eV_of_the_conduction_band_bottom_percent": {"Co 3d": 84, "Cl 3p": 10, "the rest": 6}, "shares_of_the_highest_filled_state_percent": {"Cl 3p": 79, "Co 3d": 21}, "shares_of_the_lowest_empty_state_percent": {"Co 3d": 83, "Cl 3p": 11, "the rest": 7}}, "ground_state": {"method": "r²SCAN+U+rVV10", "program": "our DFT code", "energy_above_hull_meV_per_atom": 51, "magnetic_order": "antiferromagnetic"}, "notes_on_the_results": {"notes": ["The highest energy at which Rb 4p holds most of the states is −9.03 eV, and the next band begins 4.35 eV above that.", "The remaining notes are on the crystal's structure and ground state.", "The electrons with a U may settle in several states, and this is the lowest that a search found in this cell."]}, "run_times": {"this_property": ["Our DFT code, r²SCAN+U+rVV10 single point with density of states (14 atoms, 60 k-points, 560-point k-mesh for the density of states, spin-polarised): 3.0 min on 16 vCPUs (Intel Xeon)."]}}